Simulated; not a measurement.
{"formula": "C14H20N2S2", "space_group": "P2_1/c", "property": "relaxed structure and formation energy", "method": {"name": "r²SCAN+rVV10", "program": "dft", "known_error": "On molecular and organic crystals with hydrogen in our tests, none with a Hubbard U, it put 14 formation energies 0.1 eV per atom below their measured enthalpies, and made volumes 5% too small, on average. Its competing phases and elements may have used any of our builds. Put on one zero, their energies agreed within 0.13 meV per atom in nine of ten, but about one magnetic run in fifty ended in another state."}, "notes": ["The hull is built from a list of measured and predicted phases of these elements, in the same method. Most of those were relaxed by a learned potential and then loosely by DFT, which in a few left the potential's cell as it was.", "The formation energy leaves out zero-point energy, which matters with so much hydrogen.", "The cohesive energy is relative to free atoms, and not to free molecules.", "An organic compound can lie far above the hull and still keep, since its bonds change only over high barriers.", "The groups are judged by their atoms' distances, and leave out bonds to metals.", "A label such as C1 counts that element's sites, in the structure's order.", "The formation energy is relative to graphite, H₂ molecules, N₂ molecules and orthorhombic S₈.", "Our list of phases has no other structure of this formula, so none was compared.", "In a crystal of molecules, the gap in r²SCAN+rVV10 was typically 35 to 45% narrower than by G₀W₀ in our tests."], "caution": "Some of these results are doubtful; see the notes after them.", "values": {"formation_energy_eV_per_atom": -0.088, "energy_above_hull_meV_per_atom": 125, "cohesive_energy_eV_per_atom": 4.57, "band_gap_eV": 2.59, "gap_is_direct": true, "least_direct_gap_eV": 2.59, "density_g_per_cm3": 1.36, "volume_Å3_per_atom": 9.0, "magnetic_order": "none", "covalent_groups_of_non_metals_per_formula_unit": {"C14H20N2S2": 1}, "dimensions_of_bonding": 0, "is_polar": false, "nearest_neighbours_Å": {"C–H": 1.08, "C–N": 1.31, "C–S": 1.71}, "neighbours": {"C1": "1 N at 1.31 Å, 1 C at 1.44 Å (N–C–C 124°) and 1 S at 1.73 Å", "C2": "1 H at 1.08 Å, 1 C at 1.37 Å and 1 S at 1.71 Å (C–C–S 111°)", "C3": "1 N at 1.37 Å and 2 C at 1.37 and 1.49 Å", "C4, C5 and C7": "2 H at 1.09 to 1.10 Å (107° apart) and 2 C at 1.49 to 1.53 Å (C–C–C 112 to 113°)", "C6": "3 H at 1.09 Å and 1 C at 1.52 Å", "H1, H2, H3, H4, H5, H6, H7, H8, H9 and H10": "1 C at 1.08 to 1.10 Å", "N": "2 C at 1.31 and 1.37 Å (112° apart)", "S": "2 C at 1.71 and 1.73 Å (89° apart)"}, "lowest_mixture_of_other_formulas": [{"formula": "CH4", "space_group": "I-43m", "share_of_atoms": 0.395, "formation_energy_eV_per_atom": -0.258, "structure_is_from": "the Materials Project"}, {"formula": "C", "share_of_atoms": 0.289}, {"formula": "(NH4)2S", "space_group": "Fm-3m", "share_of_atoms": 0.217, "formation_energy_eV_per_atom": -0.377, "structure_is_from": "OQMD"}, {"formula": "(NH4)2S5", "space_group": "P2_1/c", "share_of_atoms": 0.099, "formation_energy_eV_per_atom": -0.3, "structure_is_from": "the Materials Project"}], "energy_above_that_mixture_meV_per_atom": 125}, "structure": {"cell": {"a": 7.577, "b": 9.734, "c": 10.171, "beta": 114.24}, "sites": [["C", "4e", 0.0077, 0.0521, 0.0523], ["C", "4e", 0.0292, 0.7509, 0.3189], ["C", "4e", 0.1237, 0.1667, 0.2586], ["C", "4e", 0.2655, 0.0743, 0.5125], ["C", "4e", 0.2662, 0.1892, 0.4104], ["C", "4e", 0.3843, 0.5037, 0.2714], ["C", "4e", 0.4059, 0.1008, 0.6679], ["H", "4e", 0.0738, 0.6555, 0.7838], ["H", "4e", 0.1187, 0.0631, 0.5067], ["H", "4e", 0.2357, 0.2124, 0.9488], ["H", "4e", 0.2388, 0.4995, 0.2694], ["H", "4e", 0.3018, 0.5231, 0.9754], ["H", "4e", 0.3804, 0.2043, 0.6981], ["H", "4e", 0.4117, 0.1978, 0.4122], ["H", "4e", 0.4067, 0.6083, 0.2423], ["H", "4e", 0.4451, 0.5992, 0.8233], ["H", "4e", 0.4887, 0.0142, 0.8821], ["N", "4e", 0.1418, 0.0542, 0.1845], ["S", "4e", 0.1527, 0.6891, 0.4898]], "relaxed_in": "r²SCAN+rVV10", "before_relaxation": {"source": "a measured one from the Crystallography Open Database", "space_group": "P2_1/c", "cell": {"a": 8.103, "b": 9.953, "c": 10.356, "beta": 116.19}, "sites": [["C", "4e", 0.0081, 0.0503, 0.0531], ["C", "4e", 0.0257, 0.7399, 0.3177], ["C", "4e", 0.1206, 0.1605, 0.2593], ["C", "4e", 0.2593, 0.0714, 0.5134], ["C", "4e", 0.2595, 0.1823, 0.4127], ["C", "4e", 0.3865, 0.5098, 0.2689], ["C", "4e", 0.3985, 0.0934, 0.6683], ["H", "4e", 0.0563, 0.6831, 0.7821], ["H", "4e", 0.1376, 0.0651, 0.5091], ["H", "4e", 0.2339, 0.2327, 0.946], ["H", "4e", 0.2681, 0.5045, 0.2688], ["H", "4e", 0.2855, 0.5136, 0.9803], ["H", "4e", 0.3792, 0.1817, 0.6989], ["H", "4e", 0.381, 0.1882, 0.4165], ["H", "4e", 0.4027, 0.5977, 0.2381], ["H", "4e", 0.4788, 0.5917, 0.826], ["H", "4e", 0.4809, 0.0066, 0.8644], ["N", "4e", 0.1386, 0.0517, 0.1848], ["S", "4e", 0.1469, 0.6806, 0.4889]]}}, "measured": ["Measured at 291 K: a = 8.103 Å, b = 9.953 Å, c = 10.356 Å and β = 116.19° (Journal of Organic Chemistry, 2013; COD 4028043). The relaxed volume is 8.7% smaller. In the measured cell, the relaxed fractional coordinates put every atom but H within 0.12 Å of its measured place, and every H within 0.31 Å. A measured place of H is often rough, above all where it was found with X-rays, which hardly see H and put it too near the atom that it is bonded to."], "notes_on_the_results": {"notes": ["DFT reaches this structure both by itself and after a learned potential has taken the relaxation's first steps. No distortion of lower symmetry was looked for, except any that an order of spins or orbitals brings, so the crystal may be unstable against one.", "Its volume ends 9% smaller and its cell's a ends 6% shorter than in the measured structure from which it began. The calculation leaves out thermal and zero-point expansion.", "The strongest bonds, judged by their lengths, form separate C₁₄H₂₀N₂S₂ groups, and the shortest contact between those is H–H at 2.14 Å. Between atoms other than H it is C–N at 3.47 Å.", "No moments survive from a start with parallel spins.", "The band gap is direct, at Γ. The valence bands are as high at the zone-boundary point k = (0.5, 0, 0), to within 0.01 eV. Here k is in the reciprocal axes of the conventional cell."]}, "run_times": {"relaxation_and_ground_state": ["The learned potential PET-MAD, first guess at the structure, which DFT may not use (76 atoms): 36 s on 4 vCPUs (AMD EPYC).", "r²SCAN+rVV10 single point, 2 runs (76 atoms, 16 k-points, spin-polarised): 17 to 20 s each on 16 vCPUs (Intel Xeon).", "r²SCAN+rVV10 relaxation, 5 runs (76 atoms): from 13 s (12 k-points, 10 steps) to 65 s (16 k-points, 14 steps) on 16 vCPUs, summing to 2.6 min.", "r²SCAN+rVV10 single point with band energies, 2 runs (76 atoms, 20 k-points): 17 s (bands at 21 k-points) and 38 s (bands at 50 k-points) on 16 vCPUs (Intel Xeon).", "Together these used 68 vCPU-minutes."]}}